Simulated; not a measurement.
{"title": "P in place of Si, by its depth in H-covered Si(001)-2×1, strained by −3.0% in its plane", "sort": "surface segregation", "process": "epitaxy on Si from the vapour, or its doping, pretreatment or contamination", "equation": "P (deep) + Si (shallow) → P (shallow) + Si (deep)", "surface": "H-covered Si(001)-2×1, strained by −3.0% in its plane: rows of dimers, eight to a cell. Each dangling bond bears H.", "series": [{"series": "surface segregation, as the strain changes (dopant: P; crystal: Si; face: (001)-2×1; cover: H)", "what_changes": "the strain", "here": "strained by −3.0% in its plane"}, {"series": "surface segregation, as the dopant changes (crystal: Si; face: (001)-2×1; cover: H; strain: strained by −3.0% in its plane)", "what_changes": "the dopant", "here": "P"}, {"series": "surface segregation, as the cover changes (dopant: P; crystal: Si; face: (001)-2×1; strain: strained by −3.0% in its plane)", "what_changes": "the cover", "here": "H"}], "method": {"slab": "The slab has 14 atomic layers, and was built, before its strain, at the bulk's r²SCAN+rVV10 lattice constants. Its lowest two layers are held, as is the underside's ending of H. The top's reconstruction and cover were chosen, and weren't tested against others. The dopant was relaxed from the lattice's sites. No other form, such as an interstitial, was searched for. For this record DFT relaxed all but the 64 held atoms of the slab's 272 (Si₂₂₃PH₄₈), in a periodic cell of 14.91 by 14.91 Å at 90° (2.22 nm²) that is 32.5 Å high.", "dft": "Plane-wave PAW DFT in our DFT code, with a cutoff of 510 eV (around which the plane waves fade out), the single k-point (0.25, 0.25), Gaussian smearing of 0.02 eV and a dipole correction. Each gas is one molecule in a box, at the same cutoff. Structures were converged on r²SCAN+rVV10's own forces, to 0.03 eV/Å unless a doubt says otherwise, by our optimiser, in which a learned potential only chooses the next point. Each energy is then a single point with a search for lower electronic states, magnetic ones included. The values in HSE06-D3(BJ), rev-vdW-DF2 and RPBE are such single points on r²SCAN+rVV10's structures, and not those methods' own minima or saddles. RPBE has no dispersion term, so can put a state that dispersion binds, as it does a large adsorbed molecule, far too high.", "search": "Each slab was relaxed by DFT from the built lattice, with no search for rebuilt forms, so a lower form may exist."}, "known_errors": ["This sort of step missed our check against measurements. Against 6 measured segregation enthalpies on Si(001) and Ge(001), r²SCAN+rVV10 was off by 0.29 eV on average (53% of their mean size), and too low in 4. On the same structures the error was 0.30 eV (53%) in HSE06-D3(BJ), 0.26 eV (47%) in rev-vdW-DF2, 0.28 eV (51%) in RPBE. Of 9 differences over 0.3 eV between those cases, r²SCAN+rVV10 had the right sign in 8, and was off by 0.39 eV (72%) on average. The references are all one laboratory's, from growth that may not have reached equilibrium, and no compound was checked.", "On our structures, mostly of non-metals, VASP's single points repeated 133 of r²SCAN+rVV10's barriers to 0.008 eV on average (1% of their mean size), and 159 reaction energies to 0.012 eV (1%). A finer k-mesh moved such values by under 0.01 eV on average (under 1%), and by 0.17 eV at most.", "Segregation energies can depend more on the k-mesh than that average, where the dopant gives a carrier. A dopant can also give its carrier to the surface's own states, and its energy then needn't have levelled off by the deep reference's layer.", "Energies are electronic ones, extrapolated to no smearing, with no zero-point, thermal or entropy terms and no spin–orbit coupling. They hold for this slab and coverage, and the slab's size wasn't varied for this case."], "values": [{"quantity": "segregation energy to the top atomic layer", "definition": "The neutral slab's energy with the P atom there, less that with it in the ninth atomic layer, so it's negative where the shallower site is favoured. There is one P atom to 222 Å² of the face, so neither state is the dilute bulk's. In a covered site the P atom starts bonded to that site's H.", "eV": {"r²SCAN+rVV10": 0.31, "HSE06-D3(BJ)": 0.29, "rev-vdW-DF2": 0.3, "RPBE": 0.28}, "agreement": "The slab's 3 methods with dispersion agree on the sign, and span 0.02 eV, or 6% of r²SCAN+rVV10's value. RPBE, without dispersion, has the same sign as r²SCAN+rVV10."}, {"quantity": "segregation energy to the second atomic layer", "definition": "As for the value before, at this site.", "eV": {"r²SCAN+rVV10": 0.0, "HSE06-D3(BJ)": 0.0, "rev-vdW-DF2": -0.01, "RPBE": 0.0}, "agreement": "The slab's 3 methods with dispersion span 0.01 eV."}, {"quantity": "segregation energy to the third atomic layer (between the dimer rows)", "definition": "As for the value before, at this site.", "eV": {"r²SCAN+rVV10": 0.28, "HSE06-D3(BJ)": 0.29, "rev-vdW-DF2": 0.25, "RPBE": 0.25}, "agreement": "The slab's 3 methods with dispersion agree on the sign, and span 0.04 eV, or 14% of r²SCAN+rVV10's value. RPBE, without dispersion, has the same sign as r²SCAN+rVV10."}, {"quantity": "segregation energy to the third atomic layer (under a dimer row)", "definition": "As for the value before, at this site.", "eV": {"r²SCAN+rVV10": -0.1, "HSE06-D3(BJ)": -0.11, "rev-vdW-DF2": -0.1, "RPBE": -0.09}, "agreement": "The slab's 3 methods with dispersion agree on the sign, and span 0.01 eV. RPBE, without dispersion, has the same sign as r²SCAN+rVV10."}, {"quantity": "segregation energy to the fourth atomic layer (between the dimer rows)", "definition": "As for the value before, at this site.", "eV": {"r²SCAN+rVV10": 0.17, "HSE06-D3(BJ)": 0.18, "rev-vdW-DF2": 0.15, "RPBE": 0.15}, "agreement": "The slab's 3 methods with dispersion agree on the sign, and span 0.03 eV, or 18% of r²SCAN+rVV10's value. RPBE, without dispersion, has the same sign as r²SCAN+rVV10."}, {"quantity": "segregation energy to the fourth atomic layer (under a dimer row)", "definition": "As for the value before, at this site.", "eV": {"r²SCAN+rVV10": -0.08, "HSE06-D3(BJ)": -0.09, "rev-vdW-DF2": -0.07, "RPBE": -0.07}, "agreement": "The slab's 3 methods with dispersion agree on the sign, and span 0.02 eV. RPBE, without dispersion, has the same sign as r²SCAN+rVV10."}, {"quantity": "segregation energy to the sixth atomic layer", "definition": "As for the value before, at this site.", "eV": {"r²SCAN+rVV10": 0.01, "HSE06-D3(BJ)": 0.01, "rev-vdW-DF2": 0.01, "RPBE": 0.01}, "agreement": "The slab's 3 methods with dispersion agree on the sign, and span 0.00 eV."}, {"quantity": "segregation energy to the top atomic layer, with that site's H gone to the gas as ½ H₂", "definition": "The energy of the slab with a bare P atom in its top layer and of half a H₂ molecule, less that of the wholly covered slab with the P atom in the ninth atomic layer.", "eV": {"r²SCAN+rVV10": -0.57, "HSE06-D3(BJ)": -0.65, "rev-vdW-DF2": -0.54, "RPBE": -0.66}, "agreement": "The slab's 3 methods with dispersion agree on the sign, and span 0.11 eV, or 19% of r²SCAN+rVV10's value. RPBE, without dispersion, has the same sign as r²SCAN+rVV10."}], "notes": ["HSE06-D3(BJ)'s values are less sure, since the program warned of the state “P in the top atomic layer”, the state “P in the second atomic layer”, the state “P in the third atomic layer (between the dimer rows)”, the state “P in the third atomic layer (under a dimer row)”, the state “P in the fourth atomic layer (between the dimer rows)”, the state “P in the fourth atomic layer (under a dimer row)”, the state “P in the sixth atomic layer” and the state “P in the ninth atomic layer” (gap may close).", "In HSE06-D3(BJ) the atoms' moments differ much from r²SCAN+rVV10's in the state “P in the top atomic layer”, the state “P in the second atomic layer”, the state “P in the third atomic layer (under a dimer row)”, the state “P in the fourth atomic layer (under a dimer row)”, the state “P in the sixth atomic layer” and the state “P in the ninth atomic layer”."], "states": {"about": "All of these are r²SCAN+rVV10's, unless a key names another method. An atom's number is its place in the cell, and a bonded neighbour is any atom within about 1.3 times the sum of the covalent radii, which at a saddle can be a mere contact. Bader's charges are left out where their basins were doubtful, and on a slab with covalent bonds between like atoms, where their signs can mislead. Löwdin's are on another scale, and are too positive by the electrons that their orbitals miss, as their mean shows. A slab's gap and edges are those of the whole thin slab at its k-points, surface states and underside included, so they aren't the material's own. Those points omit Γ, so they can overstate even the slab's gap, and serve only to compare states. Where a molecule has no bound empty level, its LUMO is a state of its box. The dipole is the whole cell's, and is positive where its positive end is on top.", "each": [{"state": "P in the top atomic layer", "formula": "Si₂₂₃PH₄₈", "forms_relaxed_by_dft": 1, "bonded_neighbours_Å": {"P11": "H271 1.42, Si23 2.28, Si27 2.29, Si12 2.34"}, "loewdin_charges_e": {"P11": 0.15, "mean of all atoms": 0.04}, "gap_eV": {"r²SCAN+rVV10": 0.0, "HSE06-D3(BJ)": 0.08}, "dipole_e_Å": 0.89, "positions_Å": "P11 8.15 7.46 24.71; Si12 10.49 7.45 24.84; Si23 7.56 5.55 23.59; Si27 7.55 9.36 23.59; H271 7.62 7.45 26.02"}, {"state": "P in the second atomic layer", "formula": "Si₂₂₃PH₄₈", "forms_relaxed_by_dft": 1, "bonded_neighbours_Å": {"P23": "Si39 2.28, Si11 2.29, Si7 2.29, Si38 2.33"}, "loewdin_charges_e": {"P23": 0.02, "mean of all atoms": 0.04}, "gap_eV": {"r²SCAN+rVV10": 0.0, "HSE06-D3(BJ)": 0.08}, "dipole_e_Å": 0.76, "positions_Å": "Si7 8.11 3.78 24.83; Si11 8.11 7.40 24.83; P23 7.60 5.59 23.53; Si38 5.59 5.60 22.35; Si39 9.37 5.59 22.09"}, {"state": "P in the third atomic layer (between the dimer rows)", "formula": "Si₂₂₃PH₄₈", "forms_relaxed_by_dft": 1, "bonded_neighbours_Å": {"P38": "Si23 2.32, Si22 2.32, Si58 2.33, Si54 2.33"}, "loewdin_charges_e": {"P38": 0.05, "mean of all atoms": 0.04}, "gap_eV": {"r²SCAN+rVV10": 0.0, "HSE06-D3(BJ)": 0.09}, "dipole_e_Å": 0.63, "positions_Å": "Si22 3.65 5.59 23.61; Si23 7.54 5.59 23.61; P38 5.59 5.59 22.35; Si54 5.60 3.72 20.95; Si58 5.59 7.46 20.95"}, {"state": "P in the third atomic layer (under a dimer row)", "formula": "Si₂₂₃PH₄₈", "forms_relaxed_by_dft": 1, "bonded_neighbours_Å": {"P39": "Si59 2.29, Si55 2.29, Si23 2.29, Si24 2.29"}, "loewdin_charges_e": {"P39": 0.04, "mean of all atoms": 0.04}, "gap_eV": {"r²SCAN+rVV10": 0.0, "HSE06-D3(BJ)": 0.08}, "dipole_e_Å": 0.68, "positions_Å": "Si23 7.57 5.60 23.58; Si24 11.07 5.59 23.58; P39 9.32 5.59 22.10; Si55 9.32 3.73 20.78; Si59 9.32 7.46 20.78"}, {"state": "P in the fourth atomic layer (between the dimer rows)", "formula": "Si₂₂₃PH₄₈", "forms_relaxed_by_dft": 1, "bonded_neighbours_Å": {"P58": "Si38 2.33, Si42 2.33, Si74 2.33, Si75 2.33"}, "loewdin_charges_e": {"P58": 0.03, "mean of all atoms": 0.04}, "gap_eV": {"r²SCAN+rVV10": 0.0, "HSE06-D3(BJ)": 0.08}, "dipole_e_Å": 0.58, "positions_Å": "Si38 5.60 5.60 22.36; Si42 5.59 9.31 22.36; P58 5.59 7.46 20.95; Si74 3.78 7.46 19.49; Si75 7.41 7.45 19.49"}, {"state": "P in the fourth atomic layer (under a dimer row)", "formula": "Si₂₂₃PH₄₈", "forms_relaxed_by_dft": 1, "bonded_neighbours_Å": {"P59": "Si43 2.28, Si39 2.29, Si76 2.30, Si75 2.30"}, "loewdin_charges_e": {"P59": 0.05, "mean of all atoms": 0.04}, "gap_eV": {"r²SCAN+rVV10": 0.0, "HSE06-D3(BJ)": 0.08}, "dipole_e_Å": 0.6, "positions_Å": "Si39 9.32 5.61 22.13; Si43 9.32 9.31 22.13; P59 9.32 7.46 20.79; Si75 7.42 7.46 19.50; Si76 11.22 7.46 19.50"}, {"state": "P in the sixth atomic layer", "formula": "Si₂₂₃PH₄₈", "forms_relaxed_by_dft": 1, "bonded_neighbours_Å": {"P87": "Si102 2.30, Si75 2.31, Si71 2.31, Si103 2.32"}, "loewdin_charges_e": {"P87": 0.04, "mean of all atoms": 0.04}, "gap_eV": {"r²SCAN+rVV10": 0.0, "HSE06-D3(BJ)": 0.08}, "dipole_e_Å": 0.42, "positions_Å": "Si71 7.42 3.74 19.48; Si75 7.41 7.45 19.48; P87 7.43 5.59 18.10; Si102 5.60 5.60 16.70; Si103 9.31 5.59 16.75"}, {"state": "P in the ninth atomic layer", "formula": "Si₂₂₃PH₄₈", "forms_relaxed_by_dft": 1, "bonded_neighbours_Å": {"P139": "Si122 2.31, Si155 2.31, Si151 2.31, Si123 2.32"}, "loewdin_charges_e": {"P139": 0.04, "mean of all atoms": 0.04}, "gap_eV": {"r²SCAN+rVV10": 0.0, "HSE06-D3(BJ)": 0.08}, "dipole_e_Å": 0.19, "positions_Å": "Si122 5.60 7.46 15.29; Si123 9.31 7.45 15.33; P139 7.47 7.46 13.93; Si151 7.47 5.60 12.56; Si155 7.46 9.32 12.55"}, {"state": "P in the top atomic layer, without that site's H", "formula": "Si₂₂₃PH₄₇", "forms_relaxed_by_dft": 1, "bonded_neighbours_Å": {"P11": "Si23 2.28, Si27 2.28, Si12 2.33"}, "loewdin_charges_e": {"P11": -0.18, "mean of all atoms": 0.04}, "gap_eV": {"r²SCAN+rVV10": 1.13, "HSE06-D3(BJ)": 1.56}, "band_edges_from_the_vacuum_eV": {"r²SCAN+rVV10": {"highest_filled": -4.93, "lowest_empty": -3.81}, "HSE06-D3(BJ)": {"highest_filled": -5.17, "lowest_empty": -3.61}}, "dipole_e_Å": 0.19, "positions_Å": "P11 8.02 7.46 24.99; Si12 10.35 7.46 24.86; Si23 7.59 5.67 23.64; Si27 7.59 9.24 23.64"}, {"state": "H₂ in the gas", "formula": "H₂", "bonded_neighbours_Å": {"H1": "H2 0.74"}, "loewdin_charges_e": {"H1": 0.04, "mean of all atoms": 0.04}, "homo_lumo_gap_eV": {"r²SCAN+rVV10": 10.91, "HSE06-D3(BJ)": 11.48}}]}, "run_times": ["a run of our DFT code that needed more memory, 3 runs (272 atoms): 638 to 775 s each on 16 vCPUs (AMD EPYC, Intel Xeon).", "r²SCAN+rVV10 relaxation in our DFT code, with the learned potential PET-MAD choosing the steps, 3 runs (272 atoms): 277 to 449 s each on 32 vCPUs (AMD EPYC, Intel Xeon).", "r²SCAN+rVV10 single point in our DFT code, with a search for lower electronic states, 9 runs (271 to 272 atoms): 312 to 586 s each on 16 vCPUs (AMD EPYC).", "r²SCAN+rVV10 relaxation in our DFT code, with the learned potential PET-MAD choosing the steps, 6 runs (271 to 272 atoms): 106 to 912 s each on 16 vCPUs (AMD EPYC, Intel Xeon).", "r²SCAN+rVV10 relaxation of a molecule in our DFT code, with the learned potential PET-MAD choosing the steps (2 atoms): 15 s on 8 vCPUs (AMD EPYC).", "r²SCAN+rVV10 single point of a molecule in our DFT code, with a search for lower electronic states (2 atoms): 18 s on 8 vCPUs (AMD EPYC).", "rev-vdW-DF2 single point in our DFT code, with a search for lower electronic states, 9 runs (271 to 272 atoms): 102 to 391 s each on 16 vCPUs (AMD EPYC, Intel Xeon).", "RPBE single point in our DFT code, with a search for lower electronic states, 9 runs (271 to 272 atoms): 102 to 335 s each on 16 vCPUs (AMD EPYC, Intel Xeon).", "HSE06-D3(BJ) single point in our DFT code, with a search for lower electronic states, 9 runs (271 to 272 atoms): 29 to 45 s each on one H200.", "rev-vdW-DF2 single point of a molecule in our DFT code, with a search for lower electronic states (2 atoms): 9 s on 8 vCPUs (AMD EPYC).", "RPBE single point of a molecule in our DFT code, with a search for lower electronic states (2 atoms): 6 s on 8 vCPUs (AMD EPYC).", "HSE06-D3(BJ) single point of a molecule in our DFT code, with a search for lower electronic states (2 atoms): 9 s on 8 vCPUs (AMD EPYC).", "ωB97M-V single point of a molecule in our DFT code, with a search for lower electronic states (2 atoms): 22 s on 8 vCPUs (AMD EPYC)."]}